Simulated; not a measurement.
{"formula": "C2H8N10", "space_group": "P2_1/c", "property": "spin–orbit splittings at the band edges", "method": {"name": "r²SCAN with spin–orbit coupling", "program": "dft", "known_error": "In our tests on 11 semiconductors with no atom heavier than tellurium, r²SCAN's split-off energies were typically 5% under the measured ones (in Carrier and Wei, arXiv:cond-mat/0403409), while its gaps are usually too narrow, and its spin splittings have had only one test against measurement (Sakano et al., arXiv:1205.3005)."}, "notes": ["The bands, and so the gap, were made self-consistent with spin–orbit coupling, with no atom moved.", "The crystal has an inversion, which with time reversal keeps every level twofold, so no band's spins are split.", "Coordinates of k are in the reciprocal axes of the conventional cell.", "The remaining notes are on the crystal's structure and ground state.", "In a crystal of molecules, the gap in r²SCAN+rVV10 was typically 35 to 45% narrower than by G₀W₀ in our tests."], "values": {"r²SCAN_gap_without_the_coupling_eV": 4.46, "r²SCAN_gap_with_the_coupling_eV": 4.46, "valence_top_at": "Γ", "conduction_bottom_at": "zone-boundary point k = (0.5, 0, 0)", "valence_spin_splitting_meV": 0, "valence_spin_splitting_coefficient_α_eV_Å": 0, "conduction_spin_splitting_meV": 0, "conduction_spin_splitting_coefficient_α_eV_Å": 0}, "structure": {"cell": {"a": 3.486, "b": 20.474, "c": 10.051, "beta": 95.55}, "sites": [["C", "4e", 0.1761, 0.0225, 0.306], ["C", "4e", 0.316, 0.1275, 0.3988], ["H", "4e", 0.0541, 0.149, 0.2115], ["H", "4e", -0.0657, 0.567, 0.7596], ["H", "4e", 0.0706, 0.0422, 0.5746], ["H", "4e", 0.2901, 0.2136, 0.2969], ["H", "4e", 0.2775, -0.006, 0.1193], ["H", "4e", 0.4227, 0.0726, 0.1604], ["H", "4e", 0.5595, 0.1262, 0.5894], ["H", "4e", 0.5381, 0.2039, 0.5167], ["N", "4e", 0.0315, 0.5359, 0.8336], ["N", "4e", 0.2303, 0.064, 0.4079], ["N", "4e", 0.2354, 0.1647, 0.2904], ["N", "4e", 0.2636, 0.0333, 0.1805], ["N", "4e", 0.2694, 0.6447, 0.4692], ["N", "4e", 0.3607, 0.6024, 0.5661], ["N", "4e", 0.4825, 0.1552, 0.5099], ["N", "4e", 0.4546, 0.1967, 0.8644], ["N", "4e", 0.3842, 0.7028, 0.5123], ["N", "4e", 0.5321, 0.6346, 0.6689]], "relaxed_in": "r²SCAN+rVV10", "starting_structure": "a measured one from the Crystallography Open Database"}, "ground_state": {"method": "r²SCAN+rVV10", "program": "dft", "energy_above_hull_meV_per_atom": 122, "magnetic_order": "none"}, "notes_on_the_results": {"notes": ["Without the coupling, neither edge is a threefold level that lies clear of the other bands, so no split-off energy is given."]}, "run_times": {"this_property": ["r²SCAN single point, 2 runs (80 atoms): 17 s (54 k-points) and 21 s (16 k-points) on 16 vCPUs.", "r²SCAN single point with band energies, 2 runs (80 atoms, 16 k-points): 17 s (bands at 59 k-points) and 21 s (bands at 26 k-points) on 16 vCPUs.", "r²SCAN+SOC single point with band energies (80 atoms, 16 k-points, with a search for the band edges over many further k-points): 40 s on 16 vCPUs (Intel Xeon).", "Together these used 31 vCPU-minutes."]}}